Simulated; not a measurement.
{"formula": "NiIr2", "space_group": "Immm", "property": "electron–phonon coupling and superconductivity", "method": {"name": "Harmonic phonons and their coupling to the electrons by linear response in r²SCAN, without spin–orbit coupling, and then the isotropic Eliashberg equations, with an assumed μ* of 0.13, the conventional value (arXiv:cond-mat/9604124), which we take at the phonons' root mean square energy", "program": "dft", "known_error": "In our tests on 39 superconductors it gave 0.3 to 5.5 times the measured transition temperature, and typically 1.3 times, on 20 its λ was typically 1.5 times the value inferred from experiment, and a few metals that hardly superconduct, or don't, got transitions of up to 12 K."}, "notes": ["The mesh of phonons stands for a supercell 11 Å wide. The electrons' smearing of 0.4 eV, with which the phonons were calculated, can hide a weak charge-density wave. For the sums over the Fermi surface, the phonons and their coupling were interpolated onto a much denser mesh.", "Spin–orbit coupling is left out, which may matter with Ir.", "In our test, V and two compounds of Ni got three to five times their measured transitions, and other crystals that are rich in V, Cr or Ni may too.", "A transition temperature of zero means that none was found down to 0.1 K.", "Our own script gets the gap at 0 K, which is Δ and not 2Δ, from the isotropic transition by Mitrović's fit, the coherence length from that gap, and the penetration depth from λ and the plasma energy, as means over directions for a crystal without defects."], "caution": "Some of these results are doubtful; see the notes after them.", "structure": {"cell": {"a": 2.703, "b": 3.687, "c": 7.849}, "sites": [["Ni", "2a", 0, 0, 0], ["Ir", "4i", 0, 0, 0.3348]], "relaxed_in": "r²SCAN", "starting_structure": "a calculated one, made by putting other elements into a structure from the Materials Project or the Crystallography Open Database and relaxing it with the learned potential PET-OMat"}, "values": {"electron_phonon_coupling_lambda": 0.37, "lambda_by_the_element_that_moves": {"Ni": 0.09, "Ir": 0.28}, "three_lowest_branches_share_of_lambda_percent": 41, "most_strongly_coupled_share_of_the_zone_that_gives_half_of_lambda_percent": 42, "superconducting_temperature_K": 0.17, "superconducting_temperature_at_other_mu_star_K": {"0.10": 0.5, "0.16": 0}, "superconducting_temperature_anisotropic_K": 0.24, "superconducting_temperature_by_mcmillans_formula_K": 0.19, "superconducting_temperature_by_allen_and_dynes_formula_K": 0.2, "superconducting_gap_meV": 0.026, "london_penetration_depth_nm": 36, "coherence_length_nm": 2600, "sommerfeld_coefficient_with_phonon_enhancement_mJ_per_K2_per_mol_of_formula_units": 9.6, "states_of_both_spins_at_fermi_level_per_eV_per_atom": 0.99, "plasma_energy_eV": 6.3, "root_mean_square_fermi_speed_1e6_m_per_s": 0.45, "coupling_weighted_logarithmic_mean_phonon_energy_meV": 18, "coupling_weighted_root_mean_square_phonon_energy_meV": 20, "lambda_times_mean_square_phonon_energy_meV2": 140, "phonon_energy_below_which_half_of_lambda_lies_meV": 19, "highest_phonon_energy_meV": 30}, "ground_state": {"method": "r²SCAN", "program": "dft", "energy_above_hull_meV_per_atom": 7, "magnetic_order": "none"}, "notes_on_the_results": {"notes": ["The anisotropic transition temperature is from equations that let the gap vary over the Fermi surface, and follow the density of states away from the Fermi level. At a quarter of that temperature, the middle 90% of the states at the Fermi level have gaps of 0.024 to 0.046 meV, a spread of 66% of their mean. With a transition under 1 K, that spread is unsure, and isn't among the values.", "With an eighth of the points on the mesh for the Fermi surface, λ comes out 1% lower, and the transition within 0.1 K. The full mesh's density of states is within 3% of the converged one. The phonons' own mesh wasn't refined. At q = (0, 0.5, 0.5) and q = (0.5, 0.5, 0) in the reciprocal axes of the cell that is given, where a distortion would double the primitive cell, the phonons are merely interpolated, so an instability there could be missed."]}, "run_times": {"this_property": ["r²SCAN single point (3 atoms, 240 k-points): 5 s on 4 vCPUs (Intel Xeon).", "r²SCAN relaxation (3 atoms, 960 k-points, 4 steps): 22 s on 4 vCPUs (Intel Xeon).", "r²SCAN relaxation (3 atoms, 6,000 k-points, 4 steps): 8 s on 16 vCPUs (AMD EPYC).", "r²SCAN DFPT electron–phonon coupling with its ground state, Boltzmann resistivity and Eliashberg equations (3 atoms, 972 k-points, 36-point q-mesh, 18,432-point fine k- and q-mesh): 22 min on 60 vCPUs (Intel Xeon).", "Together these used 22 vCPU-hours."]}}